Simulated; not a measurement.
{"formula": "Rb2NaPaTe4", "space_group": "P2/m", "property": "lattice thermal conductivity", "of": {"temperature_K": 300}, "method": {"name": "the phonons' Boltzmann equation with three-phonon, four-phonon and isotope scattering, and wave-like tunnelling between branches, on forces from r²SCAN+rVV10", "program": "The DFT code, phono3py 4.13 and FourPhonon 1.3, with our own scripts for the force constants", "known_error": "In our test of r²SCAN near 300 K on 44 crystals that are bonded in three dimensions, it lay typically 13% above single crystals' measured values and 50% above polycrystals', and one in ten was off by a factor of 2."}, "notes": ["Rb and Na are ordered here on sites with like surroundings, over which a real sample may mix them at random. The conductivity is the ordered model's. Scattering by disorder is left out, so the disordered alloy's may be several times lower, above all where it mixes unlike masses.", "The conductivity is a mean over directions, for the perfect lattice as it is at 0 K, whether or not that survives to this temperature.", "The force constants were fitted to the forces in 178 randomly displaced supercells, with Born charges found by perturbation theory with r²SCAN.", "The strongest bonds set the cubic forces' share, which says little of a loosely held atom.", "The carriers' medians are weighted by the heat that each mode carries, and that of the free path needn't be the product of the other two. These medians follow whichever modes still carry the heat, so more scattering can raise them.", "Branches are counted from the lowest at each wavevector.", "The phonons' mesh has 1,377 wavevectors, and a listed mode's share of the heat is that of all its equivalent wavevectors together. The modes nearest Γ also stand for the longer waves that the mesh misses, so their shares, and those of the lowest frequencies, depend on the mesh.", "Tunnelling between branches is in the conductivity, and is left out of the shares of the heat and of the medians.", "An element's sites are numbered in the order in which the structure lists them.", "Pa is taken as one isotope, and the defects that radioactive decay leaves in a real crystal, which lower its conductivity, are left out.", "Wavevectors q are in the reciprocal axes of the conventional cell.", "The vibrations are calculated without spin–orbit coupling, which can shift them with such heavy atoms.", "The remaining notes are on the crystal's structure and ground state.", "Few compounds of Pa have been made, so a missing competing phase is likelier than usual.", "Without spin–orbit coupling, a narrow gap in r²SCAN+rVV10 of a compound of Sb, Te, Hg or Tl can be too wide as well as too narrow.", "With spin–orbit coupling a gap in r²SCAN+rVV10 is usually too narrow, so it needn't be nearer the real one than the gap without."], "structure": {"cell": {"a": 7.904, "b": 4.607, "c": 8.699, "beta": 107.23}, "sites": [["Rb", "1a", 0, 0, 0], ["Rb", "1e", 0.5, 0.5, 0], ["Na", "1f", 0, 0.5, 0.5], ["Pa", "1g", 0.5, 0, 0.5], ["Te", "2m", 0.2601, 0, 0.7005], ["Te", "2n", 0.2829, 0.5, 0.302]], "relaxed_in": "r²SCAN+rVV10", "starting_structure": "a calculated one from the Alexandria database"}, "values": {"conductivity_W_per_m_K": 1.1, "conductivity_by_axis_W_per_m_K": {"a": 0.84, "b": 1.4, "c": 1.3}, "principal_conductivities_W_per_m_K": [0.78, 1.3, 1.4], "isotopically_pure_conductivity_W_per_m_K": 1.1, "conductivity_in_100_nm_grains_W_per_m_K": 0.94, "conductivity_by_axis_within_one_100_nm_grain_W_per_m_K": {"a": 0.67, "b": 1.1, "c": 1.1}, "frequency_below_which_heat_is_carried_in_100_nm_grains_cm-1": {"50%": 37, "90%": 79}, "percent_of_heat_by_the_lowest_three_branches_in_100_nm_grains": 62, "lattice_thermal_diffusivity_mm2_per_s": 1.1, "isochoric_heat_capacity_MJ_per_m3_K": 1.07, "heat_carriers": {"median_free_path_nm": 12, "median_speed_km_per_s": 1.3, "median_lifetime_ps": 9.0, "percent_of_heat_capacity_that_carries_half_the_heat": 3.5}, "frequency_below_which_heat_is_carried_cm-1": {"50%": 33, "90%": 75}, "percent_of_heat_by_frequency_cm-1": {"0 to 20": 26, "20 to 40": 35, "40 to 60": 20, "60 to 80": 10, "80 to 100": 2, "100 to 120": 2, "over 120": 4}, "percent_of_heat_by_branch": {"1": 24, "2": 23, "3": 21, "4": 8, "5": 5, "6": 2, "7 to 24": 18}, "modes_that_carry_the_most_heat": [{"branch": 2, "at": "q = (1/9, 0, −1/9)", "equivalent_wavevectors": 2, "frequency_cm-1": 7, "speed_km_per_s": 1.3, "lifetime_ps": 300, "percent_of_heat": 1.9}, {"branch": 3, "at": "q = (0, 1/17, 0)", "equivalent_wavevectors": 2, "frequency_cm-1": 13, "speed_km_per_s": 3.0, "lifetime_ps": 60, "percent_of_heat": 1.7}, {"branch": 3, "at": "q = (0, 0, 1/9)", "equivalent_wavevectors": 2, "frequency_cm-1": 13, "speed_km_per_s": 2.8, "lifetime_ps": 59, "percent_of_heat": 1.6}, {"branch": 1, "at": "q = (1/9, 1/17, 0)", "equivalent_wavevectors": 4, "frequency_cm-1": 9, "speed_km_per_s": 1.4, "lifetime_ps": 120, "percent_of_heat": 1.4}, {"branch": 3, "at": "q = (1/9, 0, 0)", "equivalent_wavevectors": 2, "frequency_cm-1": 12, "speed_km_per_s": 2.4, "lifetime_ps": 57, "percent_of_heat": 1.2}, {"branch": 1, "at": "q = (1/9, 0, 1/9)", "equivalent_wavevectors": 2, "frequency_cm-1": 10, "speed_km_per_s": 1.3, "lifetime_ps": 150, "percent_of_heat": 0.7}, {"branch": 1, "at": "q = (0, 1/17, 1/9)", "equivalent_wavevectors": 4, "frequency_cm-1": 9, "speed_km_per_s": 1.5, "lifetime_ps": 53, "percent_of_heat": 0.7}, {"branch": 3, "at": "q = (0, 1/17, 1/9)", "equivalent_wavevectors": 4, "frequency_cm-1": 19, "speed_km_per_s": 3.0, "lifetime_ps": 12, "percent_of_heat": 0.7}], "heat_capacity_weighted_anharmonic_linewidth_percent_of_frequency": 3.0, "cubic_forces_at_classical_thermal_displacements_percent_of_harmonic": 24, "four_phonon_percent_of_heat_carrying_phonons_scattering": 14, "tunnelling_percent_of_conductivity": 8}, "ground_state": {"method": "r²SCAN+rVV10", "program": "dft", "energy_above_hull_meV_per_atom": 6, "magnetic_order": "none"}, "notes_on_the_results": {"notes": ["The direction of the lowest principal value lies 4° from the normal to b and c.", "The conductivity would be 18% higher without four-phonon scattering, and 1% lower in the relaxation-time approximation.", "Our own correction for the longest sound waves, which phono3py's mesh samples poorly, gives 6% of the conductivity.", "The grains' walls are taken to scatter every phonon. The conductivity in grains includes 0.09 W/(m K) of tunnelling, which was calculated again with the walls' scattering added to the modes' widths. The values by axis within one grain include tunnelling.", "Tunnelling isn't calculated again for the mean values without four-phonon scattering and with one isotope of each element, but is held at 0.09 W/(m K).", "By the fitted force constants, the lowest optical mode at Γ is 43 cm⁻¹, with 52% of its kinetic energy on Te (34% on Te1 and 19% on Te2), 34% on Rb (23% on Rb2 and 11% on Rb1) and 11% on Pa; and the lowest mode of the waves that double the cell, at q = (1/2, 0, 1/2), is 24 cm⁻¹, moving the atoms mostly along b, with 46% of its kinetic energy on Te (40% on Te2), 37% on Pa and 17% on Rb (17% on Rb1). Under 40 cm⁻¹ the fit can be off by tens of cm⁻¹, and can hide a weak instability. A mode can be low because its atoms are heavy, so these shares needn't show which atom is held most loosely.", "A separate calculation of its harmonic spectrum, by frozen waves, found no imaginary mode at its own wavevectors."]}, "run_times": {"this_property": ["Drawing of randomly displaced supercells: 1 s on 4 vCPUs (AMD EPYC).", "r²SCAN+rVV10 single point, 102 runs: from 7 s to 46 s (both of those: 40 atoms, 4 k-points) on 16 vCPUs, summing to 31 min.", "r²SCAN+rVV10 single point, 80 runs: from 25 s (32 atoms, 4 k-points) to 52 s (24 atoms, 2×2×2 k-mesh) on 4 vCPUs (Intel Xeon), summing to 50 min.", "r²SCAN DFPT permittivity and Born charges with their ground state (8 atoms, 80 k-points, 96-point k-mesh for the field's response in a reduced basis, 384-point k-mesh for the sum of the electric susceptibility): 4.5 min on 16 vCPUs (Intel Xeon).", "phono3py and FourPhonon, phonon Boltzmann transport with three-phonon scattering and randomly sampled four-phonon processes, after a fit of force constants to given forces (8 atoms, 1,377 three-phonon q-points): 5.5 min on 16 vCPUs (AMD EPYC).", "Together these used 14 vCPU-hours."]}}